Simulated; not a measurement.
{"formula": "V5Sn", "space_group": "Cmmm", "property": "Bader charges", "method": {"name": "r²SCAN, with Bader's analysis of the density", "program": "our DFT code", "known_error": "In our tests on over 100 crystals, our DFT code's and VASP's mean charges of an element differed by 0.01 e in the median, and by about 0.3 e at most, in perchlorates, where our DFT code's match a calculation with all the electrons."}, "notes": ["Sites are numbered by element in the order of the structure's list, and are given only where an element's atoms differ by 0.05 e or more.", "A Bader charge is not an oxidation state: in a salt it's usually smaller, and in an alloy it also counts how the atoms share the space.", "Our own script averages the atoms' charges, and gives any maximum of the density on a bond between two like atoms of a non-metal or metalloid to those atoms.", "Electrons between the atoms, as in an electride, count as an atom's unless the density has a maximum there.", "The values leave out spin–orbit coupling."], "caution": "The crystal's structure or ground state is in some doubt; see the notes after the results.", "values": {"mean_charges_e": {"V": 0.2, "Sn": -0.99}, "charges_of_unlike_sites_e": {"V1": 0.32, "V2": 0.15, "V3": 0.18}, "mean_basin_volumes_Å3": {"V": 13.3, "Sn": 21.4}}, "structure": {"cell": {"a": 4.355, "b": 12.629, "c": 3.191}, "sites": [["V", "2a", 0, 0, 0], ["V", "4i", 0, 0.319, 0], ["V", "4j", 0, 0.163, 0.5], ["Sn", "2c", 0.5, 0, 0.5]], "relaxed_in": "r²SCAN", "starting_structure": "a calculated one from the Alexandria database"}, "ground_state": {"method": "r²SCAN", "program": "our DFT code", "energy_above_hull_meV_per_atom": 37, "magnetic_order": "antiferromagnetic"}, "notes_on_the_results": {"notes": ["The remaining notes are on the crystal's structure and ground state.", "DFT often gives a metal weak moments that the real one lacks, so this one's may not be real."]}, "run_times": {"this_property": ["Our DFT code, r²SCAN single point with Bader charges (12 atoms, 480 k-points, spin-polarised): 40 s on 16 vCPUs (AMD EPYC)."]}}